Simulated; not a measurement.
{"formula": "Li2YbGeOS3", "space_group": "Cm", "property": "refractive index and optical absorption", "method": {"name": "r²SCAN by independent particles, moved to HSE06's gap, without excitons, local fields, phonons or spin–orbit coupling", "program": "dft", "known_error": "We have no test on compounds of ytterbium, and in our tests on 54 other crystals with direct gaps over 1.2 eV, it missed the refractive index measured below the gap by 3% on average."}, "notes": ["The onsets share the error of HSE06's gap. In our tests on two compounds of divalent ytterbium, HSE06's gap without spin–orbit coupling was 0.3 and 0.85 eV narrower than the measured one.", "HSE06 puts ytterbium's filled 4f levels too high, so a gap that starts from them is too narrow, and far too narrow with the coupling.", "Coordinates of k are in the reciprocal axes of the conventional cell.", "The remaining notes are on the crystal's structure and ground state.", "r²SCAN binds trivalent Yb too weakly, by about 0.6 eV for each Yb atom beyond its usual error, and divalent YbCl₂ by 0.4, in our tests against measurement.", "r²SCAN puts ytterbium's filled 4f states too high, so the real gap may be much wider than r²SCAN's.", "The ground state's two gaps alone don't show whether spin–orbit coupling has inverted the bands.", "With spin–orbit coupling a gap in r²SCAN is usually too narrow, unless the bands are inverted, so it needn't be nearer the real one than the gap without."], "caution": "Some of these results are doubtful; see the notes after them.", "structure": {"cell": {"a": 7.786, "b": 8.663, "c": 5.459, "beta": 130.12}, "sites": [["Li", "4b", 0, 0.2143, 0], ["Yb", "2a", 0.4239, 0, 0.4516], ["Ge", "2a", 0.9903, 0, 0.5644], ["O", "2a", 0.0652, 0, 0.9492], ["S", "2a", 0.6255, 0, 0.1333], ["S", "4b", 0.1337, 0.2115, 0.5314]], "relaxed_in": "r²SCAN", "starting_structure": "a calculated one from the Open Quantum Materials Database"}, "values": {"refractive_index_at_long_wavelengths": 2.21, "electronic_permittivity": 4.91, "refractive_index_at_589_nm": 2.41, "refractive_index_at_589_nm_by_polarisation": {"at 12° from c": 2.32, "at 52° from a": 2.41, "along b": 2.49}, "birefringence_at_long_wavelengths": 0.132, "birefringence_at_589_nm": 0.166, "abbe_number": null, "onset_of_direct_absorption_at_1_per_μm_eV": 2.45, "onset_above_band_gap_eV": 0.07, "onset_of_direct_absorption_at_10_per_μm_eV": 2.65, "direct_absorption_at_589_nm_per_μm": 0, "efficiency_of_an_ideal_solar_cell_0.5_μm_thick_by_direct_absorption_percent": 12.2}, "ground_state": {"method": "r²SCAN", "program": "dft", "energy_above_hull_meV_per_atom": 104, "magnetic_order": "none"}, "notes_on_the_results": {"notes": ["The shift to HSE06's gap, of 1.86 eV, is probably set by d or f levels. It would then be false for the other transitions, and this spectrum far from the real one.", "Every transition is moved up by 1.86 eV, which makes the least direct gap 2.40 eV, as in HSE06. The band gap in HSE06 is 2.38 eV, and without phonons nothing is absorbed between the two.", "The transition across r²SCAN's least direct gap, at the zone-boundary point k = (1, 0, −0.5), is forbidden or nearly so: its Kane energy 2|p|²/m is under 0.01 eV. No transition at that point up to 3.0 eV higher has a mean Kane energy of 1 eV.", "The polarisations' onsets lie close together: their spread, from where one reaches 1 per μm to where all do, is 0.04 eV.", "Up to 9 eV, the mean ε₂, smoothed by 0.1 eV, has peaks of 4.7 at 2.9 eV, 1.7 at 3.9 eV, 3.7 at 6.3 eV and 5.8 at 6.9 eV.", "The mean index rises by 0.4322 from 656 to 486 nm, for an Abbe number of 3.3, which doesn't count, since the crystal absorbs at or near those wavelengths.", "Sunlight (AM1.5G) offers 7.8 mA/cm² above the band gap of 2.38 eV, of which a film 500 nm thick on a mirror, with no reflection at its front, absorbs 6.4. With only the radiative loss of a perfect absorber with that gap, a film's efficiency would be 12.2%. That is as uncertain as the absorption near the edge.", "The shift exceeds the gap that it corrects, so the strength of the absorption near the edge is uncertain. r²SCAN misplaces the f levels of Yb, so the transitions from or to them are unreliable.", "Spin–orbit coupling, which is left out, narrows the least direct gap by 0.59 eV, and may move the onsets by as much. The absorption at 589 nm could then be much stronger. A solar cell's efficiency could be far from this one."]}, "run_times": {"this_property": ["HSE06 single point with band energies (8 atoms, 5×5×5 k-mesh, bands at 10 k-points): 2.1 min on 16 vCPUs (Intel Xeon).", "r²SCAN single point with independent-particle optics (8 atoms, 224 k-points, 112-point k-mesh for the optics, 68 bands, k·p interpolation between the k-points): 78 s on 4 vCPUs (Intel Xeon).", "r²SCAN single point with independent-particle optics (8 atoms, 224 k-points, 1 k-point for the optics, 17 empty bands): 53 s on 4 vCPUs (Intel Xeon).", "Together these used 43 vCPU-minutes."]}}